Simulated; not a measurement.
{"material": "amorphous Ga₀.₉Zn₀.₁O₁.₄₅ on InGaAs₂", "family": "amorphous insulators on silicon, germanium and other cubic channels", "design": {"channel": "InGaAs2", "host": "Ga", "guest": "Zn", "share": 0.1, "nitrogen": 0}, "what": "one cell of amorphous Ga₀.₉Zn₀.₁O₁.₄₅", "formula": "Ga46Zn5O74", "method": "Quenched from the melt with the learned potential PET-MAD, which also gave the vibrations, and relaxed with its cell in r²SCAN (our DFT code). The gap with vibrations is from one snapshot, so its difference from the gap at rest is noisy. A gap is at Γ. It passes over one filled level for every 20 anions, and up to as many empty ones that are spread over fewer than ten atoms. The optical permittivity is from r²SCAN in VASP.", "check_against_measurements": {"summary": "This method failed its check, against internal photoemission from one group on 12 channels and photoemission from seven groups on silicon. Between channels, a change in the insulator's conduction edge over the channel's valence edge was 0.68 eV off (root mean square), where 0.5 was allowed and predicting no change gives 0.70. A change of insulator was 0.69 eV off for electrons, against 0.64, and 0.87 for holes, against 0.92. Without silica, both were about twice as far off as predicting no change. Against internal photoemission, the conduction edges of insulators other than silica lay 0.5 eV too low on silicon, on average, and 0.5 eV too high on germanium. Barriers for holes were 0.7 eV too high on average, and Al₂O₃'s and HfO₂'s on silicon 0.9 to 2.3 eV too high. Nine of the alloy channels weren't compared, SiGe among them. The channel's gap, which the barrier for electrons subtracts, is unchecked, as are the density, the permittivity and the bonds.", "properties": {}}, "caveats": ["By our own rule, a cell is partly crystallised if its cations' strongest Bragg peak is over half a perfect crystal's. Glassy ones have 0.15 to 0.4 of it, and some lie between.", "The hybrid's gaps of these glasses can miss those of real films by about 2 eV either way. Silica's is 9.9 eV against a measured 8.9 (Afanas'ev and Stesmans, 2000)."], "quench_ps": 14.4, "partly_crystallised": false, "density_g_cm3": 5.023, "optical_permittivity_zz": 3.454, "gap_ev": {"r2scan": 2.448, "hse06": 3.622, "dielectric_dependent_pbe0": 4.755, "dielectric_dependent_pbe0_with_vibrations": 4.579}, "cations": {"Ga": {"anions_around": 4.413, "median_bond_angstrom": 1.879}, "Zn": {"anions_around": 4.4, "median_bond_angstrom": 2.023}}, "largest_force_left_ev_angstrom": 0.047, "structure_from_learned_potential": {"lattice_angstrom": [[11.604, 0.0, 0.0], [0.0, 11.604, 0.0], [0.0, 0.0, 11.604]], "sites_fractional": [["Ga", 0.8615, 0.8951, 0.0819], ["O", 0.8106, 0.6544, 0.6109], ["O", 0.3586, 0.4893, 0.1979], ["O", 0.0638, 0.1783, 0.6213], ["Ga", 0.7152, 0.8591, 0.8656], ["O", 0.9871, 0.624, 0.0568], ["O", 0.0943, 0.7832, 0.8642], ["Ga", 0.4416, 0.6264, 0.2215], ["Zn", 0.3717, 0.6797, 0.9562], ["Zn", 0.4553, 0.3985, 0.3145], ["Ga", 0.4639, 0.795, 0.444], ["O", 0.865, 0.3936, 0.6456], ["O", 0.8497, 0.5427, 0.8558], ["Ga", 0.9221, 0.9222, 0.5148], ["O", 0.7077, 0.004, 0.801], ["Ga", 0.1425, 0.8717, 0.1653], ["O", 0.5486, 0.1627, 0.703], ["O", 0.2098, 0.7469, 0.1013], ["O", 0.3883, 0.0723, 0.3234], ["O", 0.6683, 0.6539, 0.9944], ["O", 0.3537, 0.1837, 0.5659], ["Ga", 0.2195, 0.8781, 0.8252], ["O", 0.6365, 0.7743, 0.7658], ["Ga", 0.2201, 0.701, 0.3578], ["O", 0.4576, 0.9417, 0.7236], ["Ga", 0.0289, 0.0506, 0.7168], ["O", 0.1814, 0.8545, 0.3256], ["O", 0.99, 0.8796, 0.1584], ["Ga", 0.2041, 0.4327, 0.2413], ["O", 0.3587, 0.9054, 0.4899], ["Ga", 0.1468, 0.3018, 0.6895], ["Ga", 0.6931, 0.2223, 0.3011], ["O", 0.9588, 0.3249, 0.0558], ["Ga", 0.6579, 0.6824, 0.6457], ["Ga", 0.1663, 0.1454, 0.1378], ["O", 0.4209, 0.2784, 0.0418], ["Ga", 0.6217, 0.1865, 0.5565], ["Ga", 0.9993, 0.5671, 0.2075], ["O", 0.6387, 0.3709, 0.0321], ["O", 0.3924, 0.0758, 0.9032], ["Ga", 0.4406, 0.7854, 0.7168], ["Ga", 0.7201, 0.8114, 0.3309], ["Ga", 0.8873, 0.5452, 0.7069], ["O", 0.964, 0.2859, 0.4029], ["O", 0.7986, 0.2891, 0.2058], ["Ga", 0.6344, 0.0405, 0.0791], ["O", 0.0341, 0.1451, 0.2144], ["Ga", 0.1197, 0.6834, 0.9923], ["O", 0.2714, 0.2407, 0.214], ["Ga", 0.4191, 0.1845, 0.1835], ["O", 0.9468, 0.5228, 0.4729], ["O", 0.7926, 0.5091, 0.1089], ["O", 0.194, 0.4231, 0.0615], ["O", 0.787, 0.273, 0.9004], ["Zn", 0.4237, 0.0344, 0.5864], ["O", 0.0585, 0.3522, 0.8152], ["Ga", 0.0893, 0.3385, 0.9707], ["O", 0.7948, 0.0349, 0.0378], ["Ga", 0.6112, 0.7755, 0.079], ["O", 0.2193, 0.5986, 0.897], ["O", 0.4677, 0.5145, 0.4331], ["O", 0.3789, 0.7084, 0.3403], ["Ga", 0.257, 0.1435, 0.865], ["O", 0.1719, 0.0994, 0.4152], ["Ga", 0.3704, 0.9699, 0.0245], ["O", 0.7339, 0.8291, 0.1738], ["Ga", 0.4806, 0.5092, 0.7543], ["Ga", 0.1621, 0.667, 0.7636], ["O", 0.5729, 0.0523, 0.4928], ["O", 0.608, 0.1366, 0.9457], ["O", 0.876, 0.6255, 0.2856], ["O", 0.9244, 0.1227, 0.8065], ["O", 0.4745, 0.0405, 0.1231], ["O", 0.6898, 0.6652, 0.3864], ["O", 0.6605, 0.0725, 0.2441], ["O", 0.9989, 0.9141, 0.6456], ["O", 0.4445, 0.6527, 0.8019], ["O", 0.1644, 0.1941, 0.9839], ["O", 0.2171, 0.6135, 0.4954], ["O", 0.2852, 0.3847, 0.3804], ["O", 0.5419, 0.3219, 0.5518], ["Zn", 0.9011, 0.2964, 0.7815], ["Ga", 0.5473, 0.2836, 0.9388], ["O", 0.6115, 0.5307, 0.6552], ["Ga", 0.8453, 0.6465, 0.4506], ["Ga", 0.4246, 0.2838, 0.6739], ["Ga", 0.8012, 0.352, 0.045], ["O", 0.044, 0.4169, 0.2418], ["O", 0.2331, 0.9979, 0.1153], ["O", 0.0453, 0.5975, 0.6821], ["Ga", 0.9603, 0.2809, 0.2274], ["Ga", 0.8545, 0.3673, 0.4844], ["O", 0.8355, 0.7993, 0.9534], ["O", 0.1657, 0.4004, 0.57], ["O", 0.2802, 0.2629, 0.7678], ["O", 0.4631, 0.7359, 0.11], ["O", 0.4519, 0.5238, 0.9857], ["O", 0.5693, 0.8658, 0.3456], ["O", 0.9111, 0.0534, 0.4439], ["O", 0.534, 0.2626, 0.2733], ["O", 0.2685, 0.778, 0.7079], ["Ga", 0.7895, 0.1128, 0.8922], ["Ga", 0.7346, 0.5452, 0.2689], ["O", 0.7297, 0.4534, 0.4122], ["O", 0.6029, 0.9028, 0.9856], ["Ga", 0.6017, 0.5208, 0.0485], ["O", 0.5828, 0.5457, 0.2096], ["Ga", 0.3197, 0.4816, 0.5079], ["O", 0.1472, 0.5954, 0.2695], ["Ga", 0.2667, 0.9787, 0.3844], ["Ga", 0.8357, 0.6281, 0.9859], ["Ga", 0.597, 0.4627, 0.5102], ["Ga", 0.54, 0.0241, 0.3416], ["O", 0.5179, 0.7384, 0.578], ["O", 0.3382, 0.8492, 0.9292], ["O", 0.8466, 0.8136, 0.4334], ["O", 0.7391, 0.2329, 0.4567], ["O", 0.4994, 0.3602, 0.8097], ["Ga", 0.3499, 0.4208, 0.0448], ["O", 0.373, 0.4478, 0.6522], ["Ga", 0.085, 0.5306, 0.5417], ["O", 0.1701, 0.0244, 0.7964], ["Ga", 0.0287, 0.1527, 0.4595], ["Ga", 0.5431, 0.0464, 0.8133], ["Zn", 0.2881, 0.2213, 0.4194]]}, "structure_after_r2scan": {"lattice_angstrom": [[11.58, 0.078, -0.142], [0.078, 12.127, 0.078], [-0.142, 0.078, 11.11]], "sites_fractional": [["Ga", 0.8614, 0.8952, 0.0825], ["O", 0.7977, 0.6625, 0.6195], ["O", 0.3707, 0.4849, 0.1843], ["O", 0.0552, 0.1864, 0.6104], ["Ga", 0.7071, 0.8686, 0.8569], ["O", 0.9819, 0.6351, 0.0568], ["O", 0.0925, 0.7887, 0.8961], ["Ga", 0.4638, 0.599, 0.2496], ["Zn", 0.384, 0.6902, 0.951], ["Zn", 0.4564, 0.3713, 0.3225], ["Ga", 0.4606, 0.7932, 0.4369], ["O", 0.85, 0.3909, 0.6496], ["O", 0.857, 0.5475, 0.8458], ["Ga", 0.9155, 0.9372, 0.4998], ["O", 0.6975, 0.0067, 0.7937], ["Ga", 0.134, 0.8918, 0.1878], ["O", 0.5442, 0.168, 0.7074], ["O", 0.2091, 0.7669, 0.1434], ["O", 0.3733, 0.0315, 0.3481], ["O", 0.7042, 0.6463, 0.0252], ["O", 0.3637, 0.1849, 0.5549], ["Ga", 0.2041, 0.8872, 0.8441], ["O", 0.6429, 0.7481, 0.8031], ["Ga", 0.2196, 0.6997, 0.3153], ["O", 0.4574, 0.9431, 0.7281], ["Ga", 0.0234, 0.0642, 0.7092], ["O", 0.1677, 0.847, 0.3507], ["O", 0.9836, 0.9041, 0.1751], ["Ga", 0.2096, 0.4415, 0.2273], ["O", 0.3565, 0.8789, 0.5234], ["Ga", 0.1375, 0.3056, 0.6749], ["Ga", 0.702, 0.2005, 0.3003], ["O", 0.9592, 0.3135, 0.0453], ["Ga", 0.6473, 0.681, 0.6618], ["Ga", 0.1756, 0.1465, 0.1457], ["O", 0.4454, 0.2936, 0.02], ["Ga", 0.6055, 0.1895, 0.5523], ["Ga", 0.9795, 0.5475, 0.2], ["O", 0.6563, 0.3984, 0.0097], ["O", 0.3844, 0.0765, 0.9111], ["Ga", 0.4086, 0.7995, 0.6915], ["Ga", 0.7127, 0.8116, 0.3327], ["Ga", 0.8907, 0.5431, 0.6878], ["O", 0.9518, 0.2904, 0.4027], ["O", 0.8013, 0.2575, 0.1934], ["Ga", 0.6382, 0.0305, 0.0823], ["O", 0.057, 0.168, 0.2445], ["Ga", 0.1277, 0.6899, 0.0312], ["O", 0.3012, 0.216, 0.2133], ["Ga", 0.4426, 0.1958, 0.1462], ["O", 0.9429, 0.5451, 0.5151], ["O", 0.8333, 0.4749, 0.1571], ["O", 0.2079, 0.408, 0.051], ["O", 0.7642, 0.2628, 0.8959], ["Zn", 0.4272, 0.036, 0.583], ["O", 0.052, 0.3488, 0.8072], ["Ga", 0.0933, 0.3331, 0.9661], ["O", 0.7952, 0.0292, 0.034], ["Ga", 0.6212, 0.7695, 0.0749], ["O", 0.2288, 0.6161, 0.9305], ["O", 0.4674, 0.5131, 0.4122], ["O", 0.3819, 0.7088, 0.3268], ["Ga", 0.2521, 0.1452, 0.8592], ["O", 0.1715, 0.0821, 0.4373], ["Ga", 0.3635, 0.974, 0.0368], ["O", 0.7365, 0.8342, 0.1728], ["Ga", 0.4682, 0.5154, 0.7598], ["Ga", 0.1615, 0.6799, 0.7901], ["O", 0.5716, 0.0565, 0.4885], ["O", 0.6023, 0.1344, 0.954], ["O", 0.8855, 0.6275, 0.3004], ["O", 0.918, 0.1298, 0.8048], ["O", 0.4748, 0.0409, 0.1352], ["O", 0.6872, 0.6669, 0.379], ["O", 0.6647, 0.0589, 0.2491], ["O", 0.9863, 0.9337, 0.6422], ["O", 0.4201, 0.664, 0.778], ["O", 0.164, 0.193, 0.9859], ["O", 0.2186, 0.609, 0.4682], ["O", 0.2881, 0.3755, 0.3671], ["O", 0.5348, 0.3268, 0.5345], ["Zn", 0.8919, 0.2941, 0.7832], ["Ga", 0.5876, 0.2903, 0.9146], ["O", 0.5991, 0.5362, 0.6591], ["Ga", 0.8446, 0.6613, 0.4594], ["Ga", 0.4194, 0.2909, 0.6675], ["Ga", 0.8036, 0.3521, 0.0514], ["O", 0.0524, 0.412, 0.2371], ["O", 0.223, 0.0014, 0.1189], ["O", 0.0611, 0.6022, 0.7009], ["Ga", 0.9603, 0.289, 0.2269], ["Ga", 0.8369, 0.3495, 0.4915], ["O", 0.8383, 0.8129, 0.943], ["O", 0.1581, 0.4114, 0.5612], ["O", 0.2736, 0.2621, 0.7591], ["O", 0.4886, 0.6946, 0.1033], ["O", 0.4602, 0.5232, 0.9481], ["O", 0.5638, 0.8667, 0.342], ["O", 0.9085, 0.0589, 0.4156], ["O", 0.543, 0.2478, 0.2679], ["O", 0.2438, 0.7953, 0.7178], ["Ga", 0.7845, 0.1084, 0.8875], ["Ga", 0.7449, 0.5416, 0.2788], ["O", 0.7291, 0.453, 0.4234], ["O", 0.5986, 0.9007, 0.9892], ["Ga", 0.5991, 0.5343, 0.0406], ["O", 0.5978, 0.5229, 0.2088], ["Ga", 0.3085, 0.4758, 0.4931], ["O", 0.1473, 0.5878, 0.2324], ["Ga", 0.2544, 0.9565, 0.421], ["Ga", 0.8506, 0.655, 0.9533], ["Ga", 0.5929, 0.4665, 0.513], ["Ga", 0.5295, 0.0182, 0.3325], ["O", 0.5248, 0.7494, 0.5792], ["O", 0.3315, 0.8546, 0.9472], ["O", 0.8377, 0.822, 0.4393], ["O", 0.7345, 0.2264, 0.4633], ["O", 0.5063, 0.3626, 0.7938], ["Ga", 0.3637, 0.4259, 0.0269], ["O", 0.3696, 0.449, 0.6436], ["Ga", 0.0956, 0.5505, 0.55], ["O", 0.1617, 0.029, 0.7999], ["Ga", 0.0286, 0.1531, 0.4331], ["Ga", 0.5321, 0.0514, 0.8186], ["Zn", 0.298, 0.1904, 0.3952]]}, "run_times": ["r²SCAN and HSE06 on the channel's crystal in our DFT code (8 atoms): 279 s on 16 vCPUs (AMD EPYC).", "melt, quench and vibrations of the glass with PET-MAD, 6 runs (125 atoms): 3,439 to 6,053 s each on 4 vCPUs (AMD EPYC).", "r²SCAN relaxation of the glass in our DFT code, 6 runs (125 atoms): 181 to 2,548 s each on 16 vCPUs (AMD EPYC, Intel Xeon).", "levels of the glass in our DFT code, once with HSE06 and twice with dielectric-dependent PBE0, 6 runs (125 atoms): 420 to 865 s each on 16 vCPUs (AMD EPYC, Intel Xeon).", "melt and quench of the insulator on the channel with PET-MAD, 10 runs (274 atoms): 1,322 to 1,615 s each on 16 vCPUs (AMD EPYC).", "r²SCAN relaxation of the stack in our DFT code, 10 runs (274 atoms): 302 to 954 s each on 16 vCPUs (AMD EPYC, Intel Xeon)."]}